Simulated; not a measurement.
{"what": "the W 4f and O 1s XPS lines at a defect", "defect": "W in place of Ga", "passivant": "H", "place": "6.8 Å into the amorphous InGaZnO₄ from interface 1, amorphous InGaZnO₄ under amorphous SiO₂", "stack": "amorphous SiO₂ on amorphous InGaZnO₄ (model 2)", "model": "The clean cell has 245 atoms and is 11.0 × 11.0 Å in the plane. It repeats 14 Å of amorphous InGaZnO₄ and 13 Å of amorphous SiO₂, with no vacuum. The periodic stack has 14 Å of amorphous InGaZnO₄ and 13 Å of amorphous SiO₂, with two abrupt interfaces and no hydrogen. Both glasses were melted and quenched together, with walls to keep their cations from mixing, on the learned potential NEP89, and then annealed on the learned potential PET-MAD, while a restraint kept the layers from polarising along the normal. This one was chosen from 8 that r²SCAN relaxed, by their energies, gaps, built-in fields and odd coordinations. r²SCAN aged it by keeping whichever of 280 local disturbances lowered it, and relaxed its atoms and its period at a fixed area. It is one model of many possible local structures.", "method": "XPS binding energies by ΔSCF in VASP 6.6.1, with plane waves to 420 eV and PAW potentials, in the screened hybrid HSE06, the meta-GGA r²SCAN and the GGA PBEsol, each self-consistent. A binding energy is the total energy with one core electron taken from one atom, less the ground state's, with the atoms held. The valence electrons relax about the hole. The hole is spherical and has no spin, and the other core electrons are frozen, so there are no multiplets, spin–orbit splittings, satellites or widths. The structures were relaxed beforehand in our DFT code's HSE06. The runs have the one k-point (¼, ¼, ¼). The electron leaves the cell, and the hole's periodic images are removed by this study's own solution of Komsa and Pasquarello's model, with the layers' calculated optical permittivities. That leaves a lone hole at its nearest interface, with the thick layer on each side going on for ever, and with any layer of under 8.5 Å between them as it is. No layer has free carriers. The defect has the lowest form that a search found near its site, from starts that were built by rule or proposed by learned potentials. It's named as it was built, and its bonds show what it became. Only a few of the added and near atoms have a hole. Most near ones were picked for a bond to an added atom or for the largest change of their potential in our DFT code, so they aren't typical. Each charge has the spin that a search for lower electronic states found in our DFT code, and keeps it with the hole. Of the charges that stayed at the defect, those given are up to three that HSE06 has lowest as the Fermi level crosses the upper half of the gap of amorphous InGaZnO₄, with the one at its top, and the neutral one of a bare O vacancy. None under −4 was tried, and those over +4 only for some impurities and added protons. The defect's own images are removed by that model too, with static permittivities, and its cell is lined up with the clean stack at the far atoms. The PAW files are Ga_d, H, In_d, O, Si_GW, W_sv_GW and Zn. VASP's warning from BRMIX comes once, as a charged cell's run starts from neutral atoms' densities, and is harmless there. Where mixing didn't settle, a run went on by direct minimisation, and any error from FEXCP is that first try's.", "known_errors": "Against measurements, this study's HSE06 values (r²SCAN's at metals) were off on average by 0.32 eV (28.4%) in 55 shifts of atoms at interfaces or defects (with the right sign in 50 of the 51 of 0.3 eV or more), 0.33 eV (12.1%) in 16 shifts between layers (with the right sign in 16 of the 16 of 0.3 eV or more) and 0.42 eV (42% of a typical shift of 1 eV) in 38 lines counted from another element's or from a metal's Fermi level. Our marks are 25% with nine right signs in ten for each of the first two groups, and 0.5 eV for the third. By those, the first misses. Without GeO₂'s values, whose miss led us to change Ge's PAW file, the first group was 0.29 eV (26.6%) off, and the first misses. 49 more measured values have no calculated one. A measured peak's assignment to a bonding is itself often inferred, and some were measured on another shell, as Ga's and Ge's 3d. Of the shifts in the first two groups, W's 3 were 0.08 eV (22%) off, too small; O's 12 were 0.50 eV (32.1%) off. As a test of the frozen core, HSE06's shifts between gas molecules were set against all-electron ΔSCF in PySCF: W 4f was, in one shift, 0.20 eV (5%) too large; O 1s was, on average over 15 shifts, 0.02 eV (1%) off. In r²SCAN, a cell of twice the area moved six shifts in three clean stacks by up to 0.04 eV (4% of a shift of 1 eV), and a 4 × 4 mesh of k-points by up to 0.01. A shift between two layers includes this model's interface dipole. Its error can only be judged from the band offsets, which have the functional's own error too. In our DFT code's HSE06 its barrier for holes from amorphous InGaZnO₄ into amorphous SiO₂, as a mean over its interfaces, is 0.48 eV (30%) under one laboratory's measurement. Over this study's defects the size checks average 0.02, 0.03 and 0.07 eV at charges 0, ±1 and ±2 (about 9, 3 and 6% of the initial-state changes), though far-reaching forms have none. At ±3 and ±4, where few have one, the correction for the defect's images averages 0.4 eV (25%). No higher charge has one, so those are the least sure. ", "notes": ["With the defect in charge +4, 36 bonds beyond the defect's own atoms have formed or broken, so the changes include a rearrangement of the stack; the far atoms' levels scatter by up to 0.20 eV about the model of its charge (20% of a shift of 1 eV), so the correction and line-up that all its values share are less sure.", "No value is given where the far atoms' levels don't move as a lone hole would move them, so that its images can't be removed. That is so in PBEsol for W246 in charge +4."], "conventions": "A shift is positive where the binding energy is higher, and counts from a layer's mean line in the clean stack: O 1s from that of the amorphous InGaZnO₄. A mean line is that of the layer's regular inner atoms, with their mean initial state and the mean screening of up to three of them. A shift's initial-state part is that of the core's Kohn–Sham level in the ground state, and its final-state part is the rest, which comes from how the hole is screened. Each binding energy is calculated as a difference from the same line in a gas, and put on an absolute scale by the measured W 4f₇/₂ at 37.92 eV in W(CO)₆ (as given in Chen, Lawrence Berkeley Laboratory preprint LBL-11443, 1980) and O 1s at 539.9 eV in H₂O (as given in Huang, J. Chem. Theory Comput., 20, 7990, 2024). A shift uses no measured value. The valence edge of amorphous InGaZnO₄ is its bulk's, at the layer's middle in the clean stack, in each functional's own bands, and a crystal's includes spin–orbit coupling. Its distance from this cell's last filled level is our DFT code's, with r²SCAN's for PBEsol. A measurement from the Fermi level is higher by that level's height over the edge. An IAO charge is an atom's charge in our DFT code's intrinsic atomic orbitals, in HSE06, without the hole. Atoms keep their numbers in the clean stack. A depth counts from the plane that divides two layers, which an interface's own atoms can lie on either side of. Interface 1 is amorphous InGaZnO₄ under amorphous SiO₂. Interface 2 is amorphous InGaZnO₄ over amorphous SiO₂. Added atoms follow the last. A change is an atom's binding energy with the defect, less its own in the clean stack. Places in Å count from the defect's centre, with z across the layers. In the model of the images the defect is three Gaussian charges of either sign, at that centre and 4 Å above and below it, which add up to its own and are fitted to the far atoms' levels.", "mean_lines_of_the_clean_stack": [{"line": "O 1s", "layer": "amorphous InGaZnO₄", "inner_atoms": 46, "of_which_a_hole_counts_in_the_mean": 3, "shift_eV": "the zero", "O 1s binding energy from the valence edge of amorphous InGaZnO₄, eV": {"HSE06": 527.93, "r²SCAN": 528.75, "PBEsol": 529.07}, "standard_deviation_of_their_initial_state_shifts_in_PBEsol_eV": 0.33, "slope_of_the_layer's_initial_state_shifts_along_z_in_PBEsol_eV_per_nm": -0.07, "part of the line that is screening by the other layers, in the continuum model, eV": 0.04}, {"line": "O 1s", "layer": "amorphous SiO₂", "inner_atoms": 34, "of_which_a_hole_counts_in_the_mean": 3, "shift_eV": {"HSE06": 1.82, "r²SCAN": 1.83, "PBEsol": 1.73}, "O 1s binding energy from the valence edge of amorphous InGaZnO₄, eV": {"HSE06": 529.75, "r²SCAN": 530.58, "PBEsol": 530.8}, "standard_deviation_of_their_initial_state_shifts_in_PBEsol_eV": 0.21, "slope_of_the_layer's_initial_state_shifts_along_z_in_PBEsol_eV_per_nm": -0.48, "part of the line that is screening by the other layers, in the continuum model, eV": -0.09}], "the_same_atoms_in_the_clean_stack": [{"atom": "O215", "place": "5.0 Å into the amorphous InGaZnO₄ from interface 1", "bonds_angstrom": {"Zn55": 1.86, "In40": 2.041, "In30": 2.111}, "bond_angles_degrees": [111, 121, 128], "iao_charge": -0.98, "O 1s shift, eV": {"HSE06": -0.31, "r²SCAN": -0.3, "PBEsol": -0.29}, "parts_of_PBEsol's_shift_eV": {"initial_state": -0.25, "final_state": -0.04}}, {"atom": "O80", "place": "5.7 Å into the amorphous InGaZnO₄ from interface 1", "bonds_angstrom": {"Ga1": 1.834, "Ga3": 1.956, "Ga12": 1.963}, "bond_angles_degrees": [87, 123, 133], "iao_charge": -0.8, "O 1s shift, eV": {"HSE06": 0.14, "r²SCAN": 0.13, "PBEsol": 0.11}, "parts_of_PBEsol's_shift_eV": {"initial_state": -0.03, "final_state": 0.14}}], "with_the_defect": [{"charge": "+4", "net_spin_moment_mu_B": 0, "Fermi levels at which our DFT code's HSE06 has it lowest of the charges that stayed at the defect, in eV over the valence edge of amorphous InGaZnO₄ where that layer comes nearest, in a gap of 2.62 eV": [0.0, 2.62], "place": "5.9 Å into the amorphous InGaZnO₄ from interface 1", "new_bonds_angstrom": {"Ga2–O227": 1.87, "Ga4–O73": 2.01, "In24–O212": 2.25, "In25–O84": 2.18, "In26–O236": 2.26, "In29–O98": 2.45, "In30–O111": 2.2, "In35–O69": 2.32, "In40–O78": 2.11, "Zn47–O103": 2.15, "Zn48–O63": 2.12, "Zn53–O92": 1.97, "Zn53–O139": 1.99, "Zn59–O77": 2.03, "Zn59–O89": 2.25, "O73–W246": 1.92, "O80–W246": 1.74, "O88–W246": 1.87, "O110–W246": 1.87, "O208–W246": 2.6, "O214–W246": 1.88, "O215–H247": 1.0}, "broken_bonds_angstrom": {"Ga2–O73": 3.75, "Ga2–O231": 3.11, "Ga4–O110": 2.49, "Ga9–O103": 2.41, "Ga12–O80": 2.94, "In24–O77": 3.42, "In25–O110": 3.63, "In30–O215": 3.48, "In32–O107": 3.03, "In35–O227": 2.75, "In38–O84": 3.76, "In39–O84": 3.7, "In40–O214": 3.44, "Zn42–O236": 3.41, "Zn45–O63": 3.15, "Zn48–O105": 3.03, "Zn48–O111": 2.9, "Zn53–O68": 2.98, "Zn53–O73": 5.01, "Zn54–O228": 3.01, "Zn59–O86": 3.43}, "atoms_with_a_hole": [{"atom": "W246", "which": "added", "place": "6.7 Å into the amorphous InGaZnO₄ from interface 1", "bonds_angstrom": {"O80": 1.744, "O110": 1.869, "O88": 1.872, "O214": 1.877, "O73": 1.918, "O208": 2.605}, "iao_charge": 2.0, "W 4f₇/₂ binding energy from the valence edge of amorphous InGaZnO₄, eV": {"HSE06": 33.93, "r²SCAN": 33.92}}, {"atom": "O215", "which": "bonded to the added H", "place": "5.1 Å into the amorphous InGaZnO₄ from interface 1", "bonds_angstrom": {"H247": 0.996, "Zn55": 1.873, "In40": 2.034}, "bond_angles_degrees": [110, 111, 138], "iao_charge": -0.91, "O 1s shift, eV": {"HSE06": 2.23, "r²SCAN": 2.17, "PBEsol": 1.98}, "parts_of_PBEsol's_shift_eV": {"initial_state": 1.32, "final_state": 0.66}, "change_eV": {"HSE06": 2.54, "r²SCAN": 2.47, "PBEsol": 2.27}, "parts_of_PBEsol's_change_eV": {"initial_state": 1.58, "final_state": 0.69}}, {"atom": "O80", "which": "bonded to the added W", "place": "6.1 Å into the amorphous InGaZnO₄ from interface 1", "bonds_angstrom": {"W246": 1.744, "Ga3": 2.012}, "bond_angles_degrees": [140], "iao_charge": -0.61, "O 1s shift, eV": {"HSE06": 1.8, "r²SCAN": 1.7, "PBEsol": 1.56}, "parts_of_PBEsol's_shift_eV": {"initial_state": 1.64, "final_state": -0.08}, "change_eV": {"HSE06": 1.66, "r²SCAN": 1.57, "PBEsol": 1.45}, "parts_of_PBEsol's_change_eV": {"initial_state": 1.67, "final_state": -0.22}}], "near_atoms_angstrom": {"O214": [1.21, 0.9, 0.45], "O215": [-1.46, -0.54, 0.85], "W246": [1.92, -0.34, -0.77], "H247": [-1.92, 0.34, 0.77], "O80": [1.16, -1.81, -0.22], "O88": [0.72, 0.37, -2.02], "Zn57": [0.3, 2.17, -0.76], "Zn55": [-1.83, -1.6, -0.65], "In40": [-0.72, -0.8, 2.73], "O179": [-2.37, -0.24, -2.14], "O105": [-2.88, 1.68, 0.61], "O110": [3.52, -0.39, 0.19], "O73": [2.96, -1.0, -2.23], "In27": [-3.17, 1.75, -1.53], "O82": [-1.73, 0.93, 3.52], "O208": [3.5, 1.63, -1.42], "In32": [-2.55, 2.55, 2.51], "In30": [-4.74, 0.61, 1.05], "Ga4": [4.6, 0.14, -1.99]}, "PBEsol's initial-state changes of the near atoms' lines, with no hole, eV": {"O214 1s": 0.77, "O215 1s": 1.58, "O80 1s": 1.67, "O88 1s": 1.25, "Zn57 2p": 0.98, "Zn55 2p": 0.9, "In40 3d": 0.88, "O179 1s": 0.82, "O105 1s": 1.07, "O110 1s": -0.07, "O73 1s": 0.91, "In27 3d": 0.75, "O82 1s": 0.75, "O208 1s": 1.02, "In32 3d": 0.89, "In30 3d": 1.06, "Ga4 2p": 0.46}}], "agreement_of_the_functionals_on_the_changes": {"margin": 0.1, "all methods": {"on_each_atom's_sign": {"agree": 2, "disagree": 0}, "on_each_pair's_order": {"agree": 1, "disagree": 0}}, "r²SCAN against HSE06": {"on_each_atom's_sign": {"agree": 2, "disagree": 0}, "on_each_pair's_order": {"agree": 1, "disagree": 0}, "mean_difference": -0.08, "mean_absolute_difference_as_percent_of_the_mean_size": 3.8, "mean_absolute_difference_in_changes_between_atoms_as_percent_of_their_mean_size": 2.3}, "PBEsol against HSE06": {"on_each_atom's_sign": {"agree": 2, "disagree": 0}, "on_each_pair's_order": {"agree": 1, "disagree": 0}, "mean_difference": -0.24, "mean_absolute_difference_as_percent_of_the_mean_size": 11.4, "mean_absolute_difference_in_changes_between_atoms_as_percent_of_their_mean_size": 6.8}}, "median minutes for one hole on 32 CPUs, with each functional starting from the last one's orbitals": {"PBEsol": 7.1, "r²SCAN": 7.6, "HSE06": 72.6}, "run_times": ["single points of the ground state in VASP, in PBEsol, then r²SCAN, then HSE06, 2 runs (245 to 246 atoms): 4,567 to 8,535 s each on 32 vCPUs (AMD EPYC).", "single points with a core hole in VASP, in PBEsol, then r²SCAN, then HSE06, 11 runs (245 to 246 atoms): 3,062 to 10,072 s each on 32 vCPUs (AMD EPYC, Intel Xeon).", "single points with a core hole in VASP, in PBEsol, then r²SCAN (246 atoms): 2,028 s on 32 vCPUs (AMD EPYC)."]}